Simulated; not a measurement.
{"series": "The ions of Mo(NO)X, in the gas", "what_changes": "the ligand X", "about": "These values are gathered from the members' own records, and the series may have further members that aren't given here. A pair of members is compared in the methods that have both. The methods disagree on it if two put it in opposite orders, each by more than any stated margin, and it's otherwise too close to tell if one is within that margin. Signs are counted likewise. A percentage is null where the mean size is within the margin. Agreement between methods doesn't show that they're right.", "quantities": [{"quantity": "the vertical ionisation energy, in eV", "methods_and_checks": ["Single points in PySCF, in a triple-zeta basis with diffuse functions (quadruple zeta for CCSD(T)), on ωB97X-D3(BJ) structures, with a shared spin–orbit shift and, unless the value is vertical, zero-point energy. A member may never have been made. The check that follows covers only the members that are marked as within it. On 24 measured vertical ionisation energies of transition metals' compounds (d⁰ and d¹⁰ halides and oxides, metallocenes and two carbonyls), ωB97M-V is off by a mean of 0.22 eV (2.3%), which passes the limit of 5% that was set beforehand, as do its trends."], "members": [{"member": "MoCp(NO) (X = Cp)", "note": "The methods disagree on the spin of MoCp(NO): the singlet is lower in B2GP-PLYP-D3(BJ), by up to 0.89 eV. The relaxed MoCp(NO) is taken as the triplet in every method. In ωB97M-V, MoCp(NO)⁺ at the neutral's structure is a mixture of spins (⟨S²⟩ is 1.41, against 0.75 for a pure doublet), and no energy is corrected for that. Its own record has more doubts.", "ωB97M-V": 6.62, "PBE0-D3(BJ)": 6.63, "r²SCAN-D4": 6.61, "B2GP-PLYP-D3(BJ)": 6.58, "CCSD(T)": 6.74}, {"member": "Mo(MeCp)(NO) (X = MeCp, methylcyclopentadienyl)", "note": "The methods disagree on the spin of Mo(MeCp)(NO): the singlet is lower in B2GP-PLYP-D3(BJ), by up to 0.90 eV. The relaxed Mo(MeCp)(NO) is taken as the triplet in every method. In ωB97M-V, Mo(MeCp)(NO)⁺ at the neutral's structure is a mixture of spins (⟨S²⟩ is 1.38, against 0.75 for a pure doublet), and no energy is corrected for that. Its own record has more doubts.", "ωB97M-V": 6.47, "PBE0-D3(BJ)": 6.47, "r²SCAN-D4": 6.45, "B2GP-PLYP-D3(BJ)": 6.43, "CCSD(T)": 6.58}, {"member": "Mo(EtCp)(NO) (X = EtCp, ethylcyclopentadienyl)", "note": "The methods disagree on the spin of Mo(EtCp)(NO): the singlet is lower in B2GP-PLYP-D3(BJ), by up to 0.86 eV. The relaxed Mo(EtCp)(NO) is taken as the triplet in every method. In ωB97M-V, Mo(EtCp)(NO)⁺ at the neutral's structure is a mixture of spins (⟨S²⟩ is 1.38, against 0.75 for a pure doublet), and no energy is corrected for that. Its own record has more doubts.", "ωB97M-V": 6.45, "PBE0-D3(BJ)": 6.44, "r²SCAN-D4": 6.42, "B2GP-PLYP-D3(BJ)": 6.41}], "agreement": {"margin": 0.05, "all methods": {"on_each_member's_sign": {"agree": 3, "disagree": 0}, "on_each_pair's_order": {"agree": 2, "disagree": 0, "too_close_to_tell": 1}}, "PBE0-D3(BJ) against ωB97M-V": {"on_each_member's_sign": {"agree": 3, "disagree": 0}, "on_each_pair's_order": {"agree": 2, "disagree": 0, "too_close_to_tell": 1}, "mean_difference": 0.0, "mean_absolute_difference_as_percent_of_the_mean_size": 0.1, "mean_absolute_difference_in_changes_between_members_as_percent_of_their_mean_size": 11.8}, "r²SCAN-D4 against ωB97M-V": {"on_each_member's_sign": {"agree": 3, "disagree": 0}, "on_each_pair's_order": {"agree": 2, "disagree": 0, "too_close_to_tell": 1}, "mean_difference": -0.02, "mean_absolute_difference_as_percent_of_the_mean_size": 0.3, "mean_absolute_difference_in_changes_between_members_as_percent_of_their_mean_size": 11.8}, "B2GP-PLYP-D3(BJ) against ωB97M-V": {"on_each_member's_sign": {"agree": 3, "disagree": 0}, "on_each_pair's_order": {"agree": 2, "disagree": 0, "too_close_to_tell": 1}, "mean_difference": -0.04, "mean_absolute_difference_as_percent_of_the_mean_size": 0.6, "mean_absolute_difference_in_changes_between_members_as_percent_of_their_mean_size": 0.0}, "CCSD(T) against ωB97M-V": {"on_each_member's_sign": {"agree": 2, "disagree": 0}, "on_each_pair's_order": {"agree": 1, "disagree": 0}, "mean_difference": 0.115, "mean_absolute_difference_as_percent_of_the_mean_size": 1.8, "mean_absolute_difference_in_changes_between_members_as_percent_of_their_mean_size": 6.7}}}, {"quantity": "the adiabatic ionisation energy, in eV", "methods_and_checks": ["Single points in PySCF, in a triple-zeta basis with diffuse functions (quadruple zeta for CCSD(T)), on ωB97X-D3(BJ) structures, with a shared spin–orbit shift and, unless the value is vertical, zero-point energy. A member may never have been made. Each ion has the lowest form that any start reached. Other isomers weren't searched for, and may lie lower. The check that follows covers only the members that are marked as within it. On 23 measured adiabatic ionisation energies of transition metals' compounds (small oxides, carbonyls, Cp compounds and three monofluorides), ωB97M-V is off by a mean of 0.22 eV (2.9%), which passes the limit of 5% that was set beforehand, as do its trends."], "members": [{"member": "MoCp(NO) (X = Cp)", "note": "The methods disagree on the spin of MoCp(NO): the singlet is lower in B2GP-PLYP-D3(BJ), by up to 0.89 eV. The relaxed MoCp(NO) is taken as the triplet in every method. In ωB97M-V, MoCp(NO) is a mixture of spins (⟨S²⟩ is 2.17, against 2.00 for a pure triplet), and no energy is corrected for that. Its own record has more doubts.", "ωB97M-V": 6.42, "PBE0-D3(BJ)": 6.41, "r²SCAN-D4": 6.4, "B2GP-PLYP-D3(BJ)": 6.39, "CCSD(T)": 6.48}, {"member": "Mo(MeCp)(NO) (X = MeCp, methylcyclopentadienyl)", "note": "The methods disagree on the spin of Mo(MeCp)(NO): the singlet is lower in B2GP-PLYP-D3(BJ), by up to 0.90 eV. The relaxed Mo(MeCp)(NO) is taken as the triplet in every method. In the reference determinant of CCSD(T), Mo(MeCp)(NO) is a mixture of spins (⟨S²⟩ is 2.46, against 2.00 for a pure triplet), which makes CCSD(T) and B2GP-PLYP-D3(BJ) less sure. Its own record has more doubts.", "ωB97M-V": 6.26, "PBE0-D3(BJ)": 6.25, "r²SCAN-D4": 6.24, "B2GP-PLYP-D3(BJ)": 6.23, "CCSD(T)": 6.33}, {"member": "Mo(EtCp)(NO) (X = EtCp, ethylcyclopentadienyl)", "note": "The methods disagree on the spin of Mo(EtCp)(NO): the singlet is lower in B2GP-PLYP-D3(BJ), by up to 0.86 eV. The relaxed Mo(EtCp)(NO) is taken as the triplet in every method. In the reference determinant of B2GP-PLYP-D3(BJ), Mo(EtCp)(NO) is a mixture of spins (⟨S²⟩ is 2.83, against 2.00 for a pure triplet), which makes B2GP-PLYP-D3(BJ) less sure. Its own record has more doubts.", "ωB97M-V": 6.19, "PBE0-D3(BJ)": 6.17, "r²SCAN-D4": 6.14, "B2GP-PLYP-D3(BJ)": 6.15}], "agreement": {"margin": 0.05, "all methods": {"on_each_member's_sign": {"agree": 3, "disagree": 0}, "on_each_pair's_order": {"agree": 3, "disagree": 0}}, "PBE0-D3(BJ) against ωB97M-V": {"on_each_member's_sign": {"agree": 3, "disagree": 0}, "on_each_pair's_order": {"agree": 3, "disagree": 0}, "mean_difference": -0.0133, "mean_absolute_difference_as_percent_of_the_mean_size": 0.2, "mean_absolute_difference_in_changes_between_members_as_percent_of_their_mean_size": 4.3}, "r²SCAN-D4 against ωB97M-V": {"on_each_member's_sign": {"agree": 3, "disagree": 0}, "on_each_pair's_order": {"agree": 3, "disagree": 0}, "mean_difference": -0.03, "mean_absolute_difference_as_percent_of_the_mean_size": 0.5, "mean_absolute_difference_in_changes_between_members_as_percent_of_their_mean_size": 13.0}, "B2GP-PLYP-D3(BJ) against ωB97M-V": {"on_each_member's_sign": {"agree": 3, "disagree": 0}, "on_each_pair's_order": {"agree": 3, "disagree": 0}, "mean_difference": -0.0333, "mean_absolute_difference_as_percent_of_the_mean_size": 0.5, "mean_absolute_difference_in_changes_between_members_as_percent_of_their_mean_size": 4.3}, "CCSD(T) against ωB97M-V": {"on_each_member's_sign": {"agree": 2, "disagree": 0}, "on_each_pair's_order": {"agree": 1, "disagree": 0}, "mean_difference": 0.065, "mean_absolute_difference_as_percent_of_the_mean_size": 1.0, "mean_absolute_difference_in_changes_between_members_as_percent_of_their_mean_size": 6.2}}}, {"quantity": "the adiabatic electron affinity, in eV", "methods_and_checks": ["Single points in PySCF, in a triple-zeta basis with diffuse functions (quadruple zeta for CCSD(T)), on ωB97X-D3(BJ) structures, with a shared spin–orbit shift and, unless the value is vertical, zero-point energy. A member may never have been made. Each ion has the lowest form that any start reached. Other isomers weren't searched for, and may lie lower. The check that follows covers only the members that are marked as within it. On 36 measured adiabatic electron affinities of transition metals' compounds (mostly oxides and carbonyls, with only two halides), ωB97M-V is off by a mean of 0.20 eV (9.8%), which passes the limit of 12% that was set beforehand, as do its trends."], "members": [{"member": "MoCp(NO) (X = Cp)", "note": "The methods disagree on the spin of MoCp(NO): the singlet is lower in B2GP-PLYP-D3(BJ), by up to 0.89 eV. The relaxed MoCp(NO) is taken as the triplet in every method. In ωB97M-V, MoCp(NO) is a mixture of spins (⟨S²⟩ is 2.17, against 2.00 for a pure triplet), and no energy is corrected for that. Its own record has more doubts.", "ωB97M-V": 1.32, "PBE0-D3(BJ)": 1.29, "r²SCAN-D4": 1.35, "B2GP-PLYP-D3(BJ)": 1.45, "CCSD(T)": 1.46}, {"member": "Mo(MeCp)(NO) (X = MeCp, methylcyclopentadienyl)", "note": "The methods disagree on the spin of Mo(MeCp)(NO): the singlet is lower in B2GP-PLYP-D3(BJ), by up to 0.90 eV. The relaxed Mo(MeCp)(NO) is taken as the triplet in every method. In the reference determinant of CCSD(T), Mo(MeCp)(NO) is a mixture of spins (⟨S²⟩ is 2.46, against 2.00 for a pure triplet), which makes CCSD(T) and B2GP-PLYP-D3(BJ) less sure. Its own record has more doubts.", "ωB97M-V": 1.26, "PBE0-D3(BJ)": 1.22, "r²SCAN-D4": 1.28, "B2GP-PLYP-D3(BJ)": 1.38, "CCSD(T)": 1.39}, {"member": "Mo(EtCp)(NO) (X = EtCp, ethylcyclopentadienyl)", "note": "The methods disagree on the spin of Mo(EtCp)(NO): the singlet is lower in B2GP-PLYP-D3(BJ), by up to 0.86 eV. The relaxed Mo(EtCp)(NO) is taken as the triplet in every method. In the reference determinant of B2GP-PLYP-D3(BJ), Mo(EtCp)(NO) is a mixture of spins (⟨S²⟩ is 2.83, against 2.00 for a pure triplet), which makes B2GP-PLYP-D3(BJ) less sure. Its own record has more doubts.", "ωB97M-V": 1.29, "PBE0-D3(BJ)": 1.24, "r²SCAN-D4": 1.31, "B2GP-PLYP-D3(BJ)": 1.4}], "agreement": {"margin": 0.05, "all methods": {"on_each_member's_sign": {"agree": 3, "disagree": 0}, "on_each_pair's_order": {"agree": 1, "disagree": 0, "too_close_to_tell": 2}}, "PBE0-D3(BJ) against ωB97M-V": {"on_each_member's_sign": {"agree": 3, "disagree": 0}, "on_each_pair's_order": {"agree": 1, "disagree": 0, "too_close_to_tell": 2}, "mean_difference": -0.04, "mean_absolute_difference_as_percent_of_the_mean_size": 3.1, "mean_absolute_difference_in_changes_between_members_as_percent_of_their_mean_size": null}, "r²SCAN-D4 against ωB97M-V": {"on_each_member's_sign": {"agree": 3, "disagree": 0}, "on_each_pair's_order": {"agree": 1, "disagree": 0, "too_close_to_tell": 2}, "mean_difference": 0.0233, "mean_absolute_difference_as_percent_of_the_mean_size": 1.8, "mean_absolute_difference_in_changes_between_members_as_percent_of_their_mean_size": null}, "B2GP-PLYP-D3(BJ) against ωB97M-V": {"on_each_member's_sign": {"agree": 3, "disagree": 0}, "on_each_pair's_order": {"agree": 1, "disagree": 0, "too_close_to_tell": 2}, "mean_difference": 0.12, "mean_absolute_difference_as_percent_of_the_mean_size": 9.3, "mean_absolute_difference_in_changes_between_members_as_percent_of_their_mean_size": null}, "CCSD(T) against ωB97M-V": {"on_each_member's_sign": {"agree": 2, "disagree": 0}, "on_each_pair's_order": {"agree": 1, "disagree": 0}, "mean_difference": 0.135, "mean_absolute_difference_as_percent_of_the_mean_size": 10.5, "mean_absolute_difference_in_changes_between_members_as_percent_of_their_mean_size": 16.7}}}, {"quantity": "the peak of the total cross section for ionisation by electrons, in Å²", "methods_and_checks": ["The binary-encounter-Bethe (BEB) model, on PySCF's Hartree–Fock orbitals with its threshold moved to DFT's ionisation energy, or on G₀W₀'s levels from ωB97X-D3(BJ). Both have core potentials beyond Ne. On 1 measured peak cross section of a transition metal's compound, BEB on Hartree–Fock's levels is off by 0.30 Å² (2.0%), but that is too few to judge."], "members": [{"member": "MoCp(NO) (X = Cp)", "note": "The methods disagree on the spin of MoCp(NO): the singlet is lower in B2GP-PLYP-D3(BJ), by up to 0.89 eV. The relaxed MoCp(NO) is taken as the triplet in every method. In ωB97M-V, MoCp(NO) is a mixture of spins (⟨S²⟩ is 2.17, against 2.00 for a pure triplet), and no energy is corrected for that.", "BEB on Hartree–Fock's levels": 18.1, "BEB on G₀W₀'s levels": 22.2}, {"member": "Mo(MeCp)(NO) (X = MeCp, methylcyclopentadienyl)", "note": "The methods disagree on the spin of Mo(MeCp)(NO): the singlet is lower in B2GP-PLYP-D3(BJ), by up to 0.90 eV. The relaxed Mo(MeCp)(NO) is taken as the triplet in every method. In the reference determinant of CCSD(T), Mo(MeCp)(NO) is a mixture of spins (⟨S²⟩ is 2.46, against 2.00 for a pure triplet), which makes CCSD(T) and B2GP-PLYP-D3(BJ) less sure.", "BEB on Hartree–Fock's levels": 20.7, "BEB on G₀W₀'s levels": 25.2}, {"member": "Mo(EtCp)(NO) (X = EtCp, ethylcyclopentadienyl)", "note": "The methods disagree on the spin of Mo(EtCp)(NO): the singlet is lower in B2GP-PLYP-D3(BJ), by up to 0.86 eV. The relaxed Mo(EtCp)(NO) is taken as the triplet in every method. In the reference determinant of B2GP-PLYP-D3(BJ), Mo(EtCp)(NO) is a mixture of spins (⟨S²⟩ is 2.83, against 2.00 for a pure triplet), which makes B2GP-PLYP-D3(BJ) less sure.", "BEB on Hartree–Fock's levels": 23.2, "BEB on G₀W₀'s levels": 28.1}], "agreement": {"BEB on G₀W₀'s levels against BEB on Hartree–Fock's levels": {"on_each_member's_sign": {"agree": 3, "disagree": 0}, "on_each_pair's_order": {"agree": 3, "disagree": 0}, "mean_difference": 4.5, "mean_absolute_difference_as_percent_of_the_mean_size": 21.8, "mean_absolute_difference_in_changes_between_members_as_percent_of_their_mean_size": 15.7}}}, {"quantity": "the mean static electronic polarisability, in Å³", "methods_and_checks": ["ωB97M-V without its VV10 term, in PySCF, with all electrons in x2c-TZVPPall and diffuse functions. The polarisability is the electronic part alone, from the dipole in small static fields. The check that follows covers only the members that are marked as within it. On 16 measured polarisabilities (of hydrides, halides, three metallocenes and OsO4), ωB97M-V is off by a mean of 0.31 Å³ (3.6%), which passes the limit of 6% that was set beforehand, as do its trends."], "members": [{"member": "MoCp(NO) (X = Cp)", "note": "The methods disagree on the spin of MoCp(NO): the singlet is lower in B2GP-PLYP-D3(BJ), by up to 0.89 eV. The relaxed MoCp(NO) is taken as the triplet in every method. In ωB97M-V, MoCp(NO) is a mixture of spins (⟨S²⟩ is 2.17, against 2.00 for a pure triplet), and no energy is corrected for that.", "ωB97M-V": 16.9}, {"member": "Mo(MeCp)(NO) (X = MeCp, methylcyclopentadienyl)", "note": "The methods disagree on the spin of Mo(MeCp)(NO): the singlet is lower in B2GP-PLYP-D3(BJ), by up to 0.90 eV. The relaxed Mo(MeCp)(NO) is taken as the triplet in every method. In the reference determinant of CCSD(T), Mo(MeCp)(NO) is a mixture of spins (⟨S²⟩ is 2.46, against 2.00 for a pure triplet), which makes CCSD(T) and B2GP-PLYP-D3(BJ) less sure.", "ωB97M-V": 18.7}, {"member": "Mo(EtCp)(NO) (X = EtCp, ethylcyclopentadienyl)", "note": "The methods disagree on the spin of Mo(EtCp)(NO): the singlet is lower in B2GP-PLYP-D3(BJ), by up to 0.86 eV. The relaxed Mo(EtCp)(NO) is taken as the triplet in every method. In the reference determinant of B2GP-PLYP-D3(BJ), Mo(EtCp)(NO) is a mixture of spins (⟨S²⟩ is 2.83, against 2.00 for a pure triplet), which makes B2GP-PLYP-D3(BJ) less sure.", "ωB97M-V": 20.3}]}]}